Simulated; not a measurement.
{"formula": "C12H8Cu2N4S3", "space_group": "P2/c", "property": "orbital make-up of the electronic states", "method": {"name": "r²SCAN+rVV10, with Löwdin's projections of the states", "program": "our DFT code", "known_error": "In our tests on 61 crystals, our DFT code and VASP agreed within 0.05 eV on a centre and 1 point on a share nine times in ten, but another choice of orbitals often changes a share by 10 to 60% of itself, and typically moves a centre by 0.1 eV, or by 0.3 for an early metal's d and 0.7 for a metal's p."}, "notes": ["Our DFT code projects the states on free atoms' orbitals, made orthogonal by Löwdin's method, and our own script averages over energy, so counts and shares are approximate.", "A shell's centre is the mean energy of the middle 80% of its filled states, over all its element's atoms, and its marks are the means around their 10% and 90% points. Its count includes its share of the bonds, so a formally empty shell has one too.", "What a shell has below the lowest energy that is counted, as in the 2s bands of N, O and F, is left out, so its count can be short.", "Energies are from the valence-band top, and states are counted down to −12 eV. A shell may have gaps between its marks, so its centre is a mean and needn't be a level. Weight in a distant band can pull a mark far out, and the centre too.", "The shares of the highest filled and the lowest empty state are means over any states that are degenerate with them. Those within 0.3 eV can differ, since a flatter band nearby can outweigh that state.", "The rest of the states lies in shells that aren't named, such as most elements' outer s, or in no orbital, as between the atoms. Most metals' empty p shells aren't projected on, so their neighbours' counts and shares take in part of that weight.", "The remaining notes are on the crystal's structure and ground state.", "r²SCAN+rVV10 puts Cu's and Ag's filled d levels too high, so such a compound's gap is typically 0.6 to 1.1 eV too narrow, and can close."], "structure": {"cell": {"a": 8.961, "b": 5.658, "c": 14.464, "beta": 105.74}, "sites": [["Cu", "4g", 0.3716, 0.106, 0.0117], ["C", "4g", 0.0432, 0.1271, 0.653], ["C", "4g", 0.1043, 0.3404, 0.6955], ["C", "4g", 0.1296, 0.0052, 0.1061], ["C", "4g", 0.25, 0.4105, 0.6882], ["C", "4g", 0.3272, 0.2672, 0.6389], ["C", "4g", 0.3382, 0.4064, 0.4236], ["N", "4g", 0.2693, 0.0622, 0.5976], ["N", "4g", 0.3209, 0.4066, 0.954], ["H", "4g", 0.0702, 0.0649, 0.845], ["H", "4g", 0.0852, 0.1712, 0.072], ["H", "4g", 0.3029, 0.426, 0.2201], ["H", "4g", 0.4402, 0.3176, 0.6314], ["S", "2e", 0, 0.4669, 0.25], ["S", "4g", 0.3678, 0.1445, 0.3826]], "relaxed_in": "r²SCAN+rVV10", "starting_structure": "a measured one from the Crystallography Open Database"}, "values": {"filled_shells": {"Cu 3d": {"electrons_per_atom": 9.7, "centre_eV": -1.48, "lower_mark_eV": -3.9, "upper_mark_eV": -0.5}, "C 2p": {"electrons_per_atom": 2.5, "centre_eV": -6.22, "lower_mark_eV": -9.5, "upper_mark_eV": -3.0}, "N 2p": {"electrons_per_atom": 3.5, "centre_eV": -5.55, "lower_mark_eV": -8.5, "upper_mark_eV": -2.3}, "H 1s": {"electrons_per_atom": 0.6, "centre_eV": -7.3, "lower_mark_eV": -10.0, "upper_mark_eV": -5.0}, "S 3p": {"electrons_per_atom": 4.1, "centre_eV": -4.32, "lower_mark_eV": -7.9, "upper_mark_eV": -1.1}}, "shares_within_0.3_eV_of_the_valence_band_top_percent": {"Cu 3d": 57, "S 3p": 25, "N 2p": 11, "C 2p": 1, "the rest": 4}, "shares_within_0.3_eV_of_the_conduction_band_bottom_percent": {"C 2p": 66, "N 2p": 24, "Cu 3d": 2, "S 3p": 1, "the rest": 7}, "shares_of_the_highest_filled_state_percent": {"Cu 3d": 55, "S 3p": 28, "N 2p": 12, "C 2p": 1, "the rest": 4}, "shares_of_the_lowest_empty_state_percent": {"C 2p": 65, "N 2p": 26, "Cu 3d": 2, "S 3p": 1, "the rest": 6}}, "ground_state": {"method": "r²SCAN+rVV10", "program": "our DFT code", "energy_above_hull_meV_per_atom": 256, "magnetic_order": "none"}, "notes_on_the_results": {"notes": ["The remaining notes are on the crystal's structure and ground state.", "Its volume ends 7% smaller than in the measured structure from which it began. The calculation leaves out thermal and zero-point expansion."]}, "run_times": {"this_property": ["Our DFT code, r²SCAN+rVV10 single point with density of states (58 atoms, 45 k-points, 280-point k-mesh for the density of states): 2.2 min on 16 vCPUs (AMD EPYC)."]}}